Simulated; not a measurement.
{"formula": "LaScO3", "space_group": "Pnma", "property": "each d shell's own U and V, and the gap and moments with them", "method": {"name": "linear response for U and V, starting from the crystal as relaxed in r²SCAN", "program": "dft", "settings": {"element": "Sc"}, "run_in": "PBEsol+U+V", "as_run": ["The DFT code calculated U and V by linear response in PBEsol, without spin and with no atom moved, and repeated that until they were self-consistent."], "by_quantity": ["band gap: PBEsol with its own U and V"], "in_general": "U, the repulsion within a d shell, and V, that with the ligands' p shells, come from their occupations' response to shifted levels, self-consistently in PBEsol, on the ground state's structure and magnetic order. A U belongs to its functional and orbitals, here the 2+ ions'. Gaps missed measured ones by 0.7 eV on average. A 3d oxide's valence top can be falsely O p, as in LiCoO₂. The DFT code calculates the states, their responses and each U and V. Our own scripts take means, gaps and orbitals' shares from its outputs, and the middle of any V that it gives only as a range.", "caveats": ["U and V are calculated, but the orbitals on which they act were chosen here partly for giving gaps nearer to some measured ones, perhaps including this crystal's."]}, "notes": ["The DFT code calculated U and V by linear response in PBEsol, without spin and with no atom moved, and repeated that until they were self-consistent."], "values": {"mean_U_by_linear_response_in_eV": 4.59, "mean_V_to_the_ligands_by_linear_response_in_eV": 0.85, "band_gap_by_PBEsol+U+V_in_eV": 4.48, "largest_moment_of_an_atom_by_PBEsol+U+V_in_μB": 0, "d_share_of_the_valence-band_top_by_PBEsol+U+V_in_%": 1}, "structure": {"cell": {"a": 5.796, "b": 8.097, "c": 5.678}, "sites": [["La", "4c", 0.0438, 0.25, 0.4891], ["Sc", "4a", 0, 0, 0], ["O", "4c", 0.4679, 0.25, 0.598], ["O", "8d", 0.2042, 0.5522, 0.7043]], "relaxed_in": "r²SCAN", "starting_structure": "a measured one from the Crystallography Open Database"}, "notes_on_the_results": {"notes": ["U: Sc 4.59 eV. V: Sc–O 0.85 eV at 2.10 to 2.11 Å.", "Raising the d levels of one Sc atom drives electrons out of its shell at 0.182 per eV with the potential held, and at 0.104 once the other electrons have responded. U is roughly the difference of those two rates' reciprocals.", "Occupations of the natural d orbitals, out of 1: Sc, 1.15 electrons, 0.18 × 2, 0.07 × 3 of each spin.", "Band gap: U and V give 4.48 eV, the same U alone gives 4.43 eV, and plain PBEsol gives 3.88 eV.", "Within 0.3 eV of the k-mesh's band edges, the valence band is 92% O p, and the conduction band 11% Sc d and 88% other orbitals. Here d is counted on the 2+ ions' orbitals, and the other orbitals are all the rest, such as s bands and the other cations' empty shells."]}, "run_times": {"this_calculation": ["PBEsol+U+V self-consistent Hubbard parameters by DFPT with ground states and bands (20 atoms, 2×2×2 k-mesh, 2-point q-mesh): 2.5 min on 16 vCPUs (AMD EPYC)."]}}